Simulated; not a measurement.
{"formula": "Rb6SrBr8", "space_group": "R-3", "property": "electric field gradients and quadrupole couplings", "method": {"name": "r²SCAN+rVV10", "program": "dft", "known_error": "In our tests on 74 crystals, 83 quadrupole couplings of various elements lay typically 10% from the measured ones, and within 25% four times in five, though small ones can be far off."}, "notes": ["The gradients are for atoms at rest. Vzz is the tensor's principal value of largest size. A coupling is the size of eQVzz/h, for the isotope's tabulated quadrupole moment Q (Stone, IAEA, INDC(NDS)-0833, 2021). A site's number counts its element's sites in the structure's order.", "The remaining notes are on the crystal's structure and ground state.", "The gap of a halide in r²SCAN+rVV10 is typically 25 to 35% too narrow, by our tests."], "caution": "Some of these results are doubtful; see the notes after them.", "values": {"sites": {"Rb": {"Vzz_1e21_V_per_m2": 1.38, "asymmetry": 0.98, "isotope": "87Rb", "quadrupole_coupling_size_MHz": 4.46, "highest_NQR_line_MHz": 2.57}, "Sr": {"Vzz_1e21_V_per_m2": 0.188, "asymmetry": 0.0, "isotope": "87Sr", "quadrupole_coupling_size_MHz": 1.38, "highest_NQR_line_MHz": 0.231}, "Br1": {"Vzz_1e21_V_per_m2": 1.25, "asymmetry": 0.0, "Vzz_axis": "along c", "isotope": "79Br", "quadrupole_coupling_size_MHz": 9.34, "highest_NQR_line_MHz": 4.67}, "Br2": {"Vzz_1e21_V_per_m2": 4.49, "asymmetry": 0.52, "Vzz_axis": "towards a neighbouring Sr", "isotope": "79Br", "quadrupole_coupling_size_MHz": 33.5, "highest_NQR_line_MHz": 17.5}}}, "structure": {"cell": {"a": 9.983, "c": 20}, "sites": [["Rb", "18f", 0.0155, 0.4056, 0.9201], ["Sr", "3a", 0, 0, 0], ["Br", "6c", 0, 0, 0.3415], ["Br", "18f", 0.0083, 0.2548, 0.0855]], "relaxed_in": "r²SCAN+rVV10", "starting_structure": "a calculated one from the Alexandria database"}, "ground_state": {"method": "r²SCAN+rVV10", "program": "dft", "energy_above_hull_meV_per_atom": 26, "magnetic_order": "none"}, "notes_on_the_results": {"notes": ["By Löwdin's projections, Br1's p orbital along the axis of Vzz holds 1.94 electrons, and the two across it 1.93 each on average; Br2's p orbital along the axis of Vzz holds 1.86 electrons, and the two across it 1.91 each on average. These counts move charge from anions to cations, so they compare only between sites with like neighbours, and to about 0.03 electron. In our tests an imbalance of under 0.2 electron followed the gradient poorly.", "Where the asymmetry is near 1, Vzz's sign and axis say little."]}, "run_times": {"this_property": ["r²SCAN+rVV10 single point with electric field gradients (15 atoms, 81 k-points): 13 s on 16 vCPUs (Intel Xeon).", "r²SCAN+rVV10 single point (15 atoms, 81 k-points): 16 s on 16 vCPUs (Intel Xeon).", "Together these used 7.7 vCPU-minutes."]}}